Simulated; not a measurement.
{"material": "amorphous SiO₂/largely crystalline HfO₂ with an oxide layer of Nb, at 10.9×10¹⁴ cations/cm²", "family": "thinner and thicker dipole layers between amorphous silica and largely crystalline hafnia", "design": {"dopant": "Nb", "codopant": null, "share": 50, "cations": 12}, "added_cations_1e14_per_cm2": {"Nb": 10.88}, "method": "Learned potentials made this structure. NEP89 quenched the two films, and PET-MAD relaxed them, and then, with every mass set to 25 u, melted the middle of the stack at 5000 K, held it at 3200 K for 4.5 ps, cooled it to 1400 K in 9 ps and then to 100 K, and relaxed it. r²SCAN at 500 eV (PAW, Γ point, dipole correction) then relaxed it for up to 12 steps, towards 0.12 eV/Å. Atoms tagged 0 stayed where the potentials put them, and those tagged 2 moved as one body. The undoped stacks' and crystalline oxides' values were calculated beforehand in the DFT code, with the same PAW files. A threshold shift is the vacuum step of a blank, which is the same stack with a layer of HfO₂, less this stack's. The blank's layer has as many cations as this one. What HSE06 adds to the blank is taken from a blank with eight. No cell was tested for whether bonds still join the silica to the hafnia.", "check_against_measurements": "At this dose the method failed its check. With La, Al and Y, mean shifts from the blank were 0.37 V off, where predicting no shift gives 0.29, though the three came out in the measured order. From the stack with no layer, which wasn't the check's zero, they were 0.20 V off. The measured values were interpolated or scaled from other doses, and the other elements and quantities are unchecked at this one. No measured shift was compared for Nb.", "limits": "There is no silicon channel, gate metal or fixed charge, and the layer was put at the interface by hand. The potentials have no explicit long-range electrostatics. PET-MAD's energies favour large dipoles more than r²SCAN's do, so it probably exaggerates differences between layers. The slab's free faces can set its gap. The melt's height is fixed by an assumed volume for each oxide, which the added thickness mostly repeats.", "note": "This is one small glass. Its step scatters from glass to glass by 0.6 to 1.2 V, depending on the layer, so only the mean of many is a prediction. A state's shares are as the DFT code divides it among the atoms, and another division would give other shares.", "zero_of_the_shifts": "The blank only adds HfO₂ to HfO₂, which should shift nothing, yet its vacuum step lies 0.41 ± 0.05 V from that of the stack with no layer, for an unknown cause. So the zero of these shifts is unsure by about that much, and those from the blank were mostly more negative than the measured ones.", "threshold_shift_of_all_cells_V": {"mean": -0.447, "standard_error": 0.063, "cells": 127, "mean_from_the_stack_with_no_layer": -0.03}, "r2SCAN": {"vacuum_step_hafnia_less_silica_eV": -0.913, "slab_gap_eV": 2.895, "highest_filled_state_shares": {"Si": 0.0, "O": 0.95, "Hf": 0.05, "Nb": 0.0}, "lowest_empty_state_shares": {"Si": 0.02, "O": 0.31, "Hf": 0.0, "Nb": 0.66}, "threshold_shift_V": -1.162, "largest_force_left_eV_per_angstrom": 0.055, "dopants": {"Nb": {"effective_coordination_number": 4.39, "oxygen_bond_angstrom": 1.896, "share_of_its_oxygens_on_Si": 0.21, "share_of_its_oxygens_on_Hf": 0.29}}, "Si_O_Si_bridges": 44, "oxygens_on_one_Si": 8, "O_O_bonds": 0}, "structure_from_the_learned_potentials": {"cell_angstrom": [10.5, 10.5, 32.0], "elements": "Si Si Si O O Si O Si O O O O O Si O Si O Si O O O Si O O Si O O O O O Si Si Si O Si Si O Si O O O O Si O Si O O O O O Si Si O O O Si Si O O O Si O O Si O O O O O O O O Hf O O O Hf O O O O O O O O O O O Hf Hf O O O O Hf O Hf Hf Hf Hf Hf O O O O Hf O Hf O Hf Hf O O O O Hf O O Hf O Hf Hf Hf O O Hf Hf O Hf Hf O O O O Hf O O O O O O O O O O O O O Nb O O O Nb Nb O O O O O Nb Nb O O O Nb O O O Nb O Nb O O Nb O O O Nb O O Nb Nb O O O O", "tags": "100000100111101010100010000011111100110000011010001111111110111101101000122212212212222111111221112121211212122211211122211221112212212111221221111111111111111111111111111111111111111111", "positions_angstrom": [[3.252, 4.832, 11.38], [4.351, 6.326, 9.069], [2.448, 8.462, 8.22], [2.838, 4.144, 6.38], [7.627, 9.33, 5.522], [5.653, 1.527, 7.97], [5.297, 0.604, 9.219], [7.677, 0.293, 6.217], [6.146, 0.677, 6.65], [1.099, 6.105, 14.378], [0.221, 1.794, 12.026], [3.837, 6.098, 10.588], [2.965, 5.187, 12.926], [7.079, 5.138, 6.322], [8.715, 10.034, 12.373], [1.261, 4.443, 6.63], [1.98, 4.139, 10.674], [0.442, 7.311, 6.571], [4.487, 9.28, 10.996], [1.574, 8.473, 6.837], [0.241, 3.421, 5.829], [9.214, 2.897, 6.145], [7.746, 6.25, 10.246], [8.537, 1.519, 5.486], [8.112, 7.9, 6.152], [5.745, 7.101, 8.911], [7.882, 7.853, 7.773], [10.353, 6.924, 8.022], [9.976, 3.643, 10.29], [6.971, 4.815, 12.396], [0.146, 7.465, 9.546], [9.568, 2.276, 11.016], [8.539, 8.7, 11.443], [0.341, 6.072, 10.325], [7.291, 6.694, 8.762], [4.309, 4.074, 7.059], [5.824, 7.15, 12.011], [7.563, 10.372, 13.511], [3.362, 9.729, 8.568], [4.557, 2.524, 7.371], [8.149, 4.062, 5.761], [8.451, 0.153, 7.634], [8.473, 1.536, 8.503], [9.599, 8.435, 10.286], [4.048, 10.365, 9.871], [7.405, 5.312, 7.914], [1.447, 8.397, 9.468], [3.285, 7.091, 8.134], [7.002, 2.208, 8.573], [9.685, 7.836, 5.718], [5.827, 8.755, 11.727], [7.224, 6.3, 11.813], [7.094, 8.982, 10.718], [2.983, 4.539, 15.424], [8.362, 7.355, 12.402], [1.141, 2.026, 13.337], [3.794, 1.988, 11.741], [9.204, 1.173, 9.898], [2.741, 1.896, 12.968], [4.376, 4.826, 8.493], [1.974, 4.786, 14.169], [1.936, 7.735, 12.036], [4.272, 3.544, 11.417], [0.677, 4.58, 9.817], [0.984, 4.418, 8.25], [3.18, 1.048, 10.58], [5.332, 1.531, 12.058], [9.368, 2.627, 7.743], [3.655, 8.339, 14.381], [7.318, 6.586, 5.588], [1.026, 5.926, 5.992], [5.529, 4.662, 6.133], [1.486, 9.975, 22.454], [3.748, 6.477, 24.692], [6.235, 1.23, 26.451], [3.748, 9.976, 24.693], [6.699, 2.94, 22.477], [6.277, 6.477, 24.494], [1.03, 6.473, 24.515], [4.712, 4.784, 19.083], [6.234, 4.728, 26.448], [3.436, 1.223, 26.511], [7.639, 1.082, 22.79], [8.675, 8.225, 26.514], [0.99, 4.723, 26.471], [6.235, 8.233, 26.444], [9.004, 2.97, 24.699], [5.267, 6.455, 20.808], [6.552, 9.929, 22.359], [3.754, 8.074, 20.987], [7.688, 8.231, 22.725], [0.281, 3.631, 20.456], [5.143, 4.679, 22.81], [6.277, 9.984, 24.49], [2.287, 6.474, 26.094], [2.052, 7.671, 16.469], [1.296, 6.391, 22.406], [9.054, 4.839, 21.153], [10.122, 1.222, 24.994], [9.135, 1.009, 21.372], [7.528, 9.975, 26.079], [2.4, 8.124, 22.56], [1.032, 9.975, 24.513], [2.753, 6.292, 20.852], [2.451, 4.667, 22.693], [2.286, 2.972, 26.094], [2.589, 10.198, 16.341], [10.119, 4.722, 24.997], [7.992, 6.59, 20.869], [7.528, 6.474, 26.081], [2.286, 9.974, 26.095], [9.004, 9.973, 24.697], [10.41, 8.135, 22.894], [3.049, 9.979, 21.052], [6.279, 2.973, 24.491], [1.323, 3.044, 22.334], [7.084, 6.595, 18.13], [9.325, 1.305, 19.378], [7.527, 2.971, 26.08], [3.435, 8.224, 26.51], [4.866, 4.726, 24.975], [3.961, 4.696, 21.171], [6.584, 6.561, 22.382], [1.032, 2.968, 24.512], [3.75, 2.975, 24.695], [9.275, 8.18, 21.214], [3.954, 1.281, 21.131], [10.475, 6.431, 20.903], [4.865, 8.228, 24.973], [4.867, 1.226, 24.974], [2.43, 1.316, 22.579], [0.991, 8.225, 26.471], [8.674, 4.721, 26.512], [0.968, 5.807, 18.265], [10.12, 8.224, 24.996], [7.631, 4.816, 22.639], [8.4, 2.888, 21.36], [10.455, 1.392, 22.844], [0.991, 1.226, 26.471], [8.677, 1.221, 26.513], [10.365, 4.668, 22.832], [9.005, 6.474, 24.702], [3.434, 4.726, 26.509], [5.103, 8.312, 22.641], [5.502, 2.978, 20.746], [8.062, 9.839, 20.906], [4.567, 7.061, 17.0], [1.123, 0.272, 18.499], [0.628, 3.94, 18.56], [9.97, 8.453, 19.101], [0.629, 1.05, 14.5], [7.299, 1.456, 13.781], [3.706, 8.595, 16.22], [5.466, 6.649, 18.64], [8.292, 9.82, 14.857], [9.685, 3.72, 17.697], [5.126, 1.283, 22.821], [7.674, 4.281, 19.446], [0.086, 9.978, 21.092], [1.858, 7.748, 13.735], [1.013, 7.681, 18.121], [9.605, 0.844, 16.733], [3.916, 0.948, 18.94], [1.002, 3.552, 13.857], [9.607, 10.358, 18.326], [1.915, 2.841, 17.694], [5.499, 3.422, 14.179], [0.494, 8.956, 14.063], [6.567, 2.86, 12.666], [5.865, 3.97, 16.994], [6.222, 3.451, 18.885], [2.39, 8.18, 19.13], [6.207, 9.568, 13.105], [10.094, 10.115, 15.309], [6.47, 1.633, 18.459], [5.108, 9.749, 17.013], [3.967, 1.914, 16.243], [2.578, 1.039, 17.678], [10.409, 8.966, 16.758], [8.132, 2.59, 11.691], [5.969, 10.251, 18.633], [4.555, 3.514, 15.766], [7.688, 9.768, 18.201], [2.858, 3.011, 20.777], [5.163, 8.478, 19.346], [5.644, 0.09, 20.605]]}, "structure_after_r2SCAN": {"cell_angstrom": [10.5, 10.5, 32.0], "elements": "Si Si Si O O Si O Si O O O O O Si O Si O Si O O O Si O O Si O O O O O Si Si Si O Si Si O Si O O O O Si O Si O O O O O Si Si O O O Si Si O O O Si O O Si O O O O O O O O Hf O O O Hf O O O O O O O O O O O Hf Hf O O O O Hf O Hf Hf Hf Hf Hf O O O O Hf O Hf O Hf Hf O O O O Hf O O Hf O Hf Hf Hf O O Hf Hf O Hf Hf O O O O Hf O O O O O O O O O O O O O Nb O O O Nb Nb O O O O O Nb Nb O O O Nb O O O Nb O Nb O O Nb O O O Nb O O Nb Nb O O O O", "tags": "100000100111101010100010000011111100110000011010001111111110111101101000122212212212222111111221112121211212122211211122211221112212212111221221111111111111111111111111111111111111111111", "positions_angstrom": [[3.199, 4.856, 11.375], [4.351, 6.326, 9.069], [2.448, 8.462, 8.22], [2.838, 4.144, 6.38], [7.627, 9.33, 5.522], [5.653, 1.527, 7.97], [5.264, 0.646, 9.235], [7.677, 0.293, 6.217], [6.146, 0.677, 6.65], [1.272, 6.405, 14.596], [-0.1, 2.104, 12.231], [3.814, 6.104, 10.576], [2.863, 5.351, 12.856], [7.079, 5.138, 6.322], [8.802, 9.985, 12.462], [1.261, 4.443, 6.63], [1.955, 4.114, 10.657], [0.442, 7.311, 6.571], [4.524, 9.336, 11.008], [1.574, 8.473, 6.837], [0.241, 3.421, 5.829], [9.214, 2.897, 6.145], [7.714, 6.255, 10.259], [8.537, 1.519, 5.486], [8.112, 7.9, 6.152], [5.745, 7.101, 8.911], [7.882, 7.853, 7.773], [10.353, 6.924, 8.022], [9.882, 3.737, 10.273], [6.892, 4.886, 12.492], [0.155, 7.471, 9.549], [9.361, 2.425, 11.038], [8.574, 8.698, 11.484], [0.395, 6.095, 10.336], [7.291, 6.694, 8.762], [4.309, 4.074, 7.059], [5.826, 7.227, 12.019], [7.639, 10.418, 13.546], [3.362, 9.729, 8.568], [4.557, 2.524, 7.371], [8.149, 4.062, 5.761], [8.451, 0.153, 7.634], [8.473, 1.536, 8.503], [9.611, 8.43, 10.301], [4.022, 10.396, 9.892], [7.405, 5.312, 7.914], [1.463, 8.39, 9.481], [3.285, 7.091, 8.134], [7.002, 2.208, 8.573], [9.685, 7.836, 5.718], [5.866, 8.829, 11.747], [7.196, 6.325, 11.837], [7.146, 9.042, 10.752], [3.162, 4.793, 15.363], [8.371, 7.343, 12.41], [0.937, 2.31, 13.461], [3.661, 2.015, 11.867], [9.184, 1.246, 9.932], [2.478, 2.001, 12.972], [4.376, 4.826, 8.493], [2.035, 5.051, 14.216], [1.922, 8.279, 12.402], [4.207, 3.561, 11.521], [0.652, 4.586, 9.816], [0.984, 4.418, 8.25], [3.169, 1.064, 10.647], [5.133, 1.571, 12.4], [9.368, 2.627, 7.743], [3.479, 8.864, 14.876], [7.318, 6.586, 5.588], [1.026, 5.926, 5.992], [5.529, 4.662, 6.133], [1.265, 10.715, 22.976], [3.538, 7.21, 25.21], [6.026, 1.963, 26.969], [3.539, 10.709, 25.212], [6.49, 3.646, 22.984], [6.068, 7.21, 25.013], [0.821, 7.206, 25.034], [4.546, 5.501, 19.563], [6.025, 5.461, 26.967], [3.226, 1.956, 27.03], [7.457, 1.806, 23.281], [8.466, 8.957, 27.033], [0.78, 5.456, 26.99], [6.026, 8.966, 26.963], [8.795, 3.703, 25.218], [5.067, 7.16, 21.336], [6.356, 10.658, 22.883], [3.55, 8.809, 21.544], [7.485, 8.952, 23.242], [0.06, 4.277, 20.962], [4.944, 5.401, 23.325], [6.068, 10.716, 25.009], [2.077, 7.207, 26.613], [1.818, 8.215, 17.003], [1.088, 7.125, 22.923], [8.844, 5.543, 21.656], [9.913, 1.954, 25.513], [8.93, 1.732, 21.821], [7.318, 10.708, 26.597], [2.186, 8.858, 23.098], [0.822, 10.708, 25.032], [2.56, 7.034, 21.382], [2.251, 5.392, 23.196], [2.077, 3.705, 26.613], [2.296, 10.81, 16.758], [9.91, 5.454, 25.515], [7.785, 7.296, 21.391], [7.318, 7.207, 26.6], [2.077, 10.707, 26.614], [8.795, 10.705, 25.216], [10.197, 8.862, 23.408], [2.822, 10.703, 21.58], [6.07, 3.706, 25.01], [1.114, 3.77, 22.848], [6.883, 7.34, 18.63], [9.072, 1.906, 19.779], [7.318, 3.704, 26.599], [3.226, 8.957, 27.029], [4.657, 5.459, 25.494], [3.761, 5.421, 21.692], [6.387, 7.27, 22.907], [0.822, 3.701, 25.031], [3.541, 3.708, 25.214], [9.057, 8.906, 21.734], [3.733, 2.008, 21.646], [10.28, 7.17, 21.403], [4.656, 8.961, 25.491], [4.658, 1.959, 25.493], [2.233, 2.056, 23.1], [0.781, 8.958, 26.99], [8.464, 5.454, 27.031], [0.699, 6.434, 18.821], [9.911, 8.957, 25.515], [7.44, 5.52, 23.148], [8.153, 3.599, 21.806], [10.239, 2.122, 23.328], [0.782, 1.958, 26.99], [8.468, 1.953, 27.032], [10.16, 5.397, 23.329], [8.796, 7.206, 25.221], [3.224, 5.458, 27.028], [4.9, 9.033, 23.168], [5.305, 3.709, 21.242], [7.84, 10.561, 21.416], [4.364, 7.774, 17.55], [0.84, 1.032, 18.85], [0.503, 4.538, 19.067], [9.708, 9.188, 19.592], [0.416, 1.405, 14.686], [7.412, 1.525, 13.691], [3.401, 9.2, 16.716], [5.275, 7.365, 19.173], [8.26, 10.032, 15.002], [9.584, 4.24, 18.193], [4.927, 2.02, 23.33], [7.485, 4.996, 19.875], [-0.121, 10.693, 21.606], [1.796, 8.181, 14.102], [0.747, 8.314, 18.66], [9.243, 1.317, 16.972], [3.664, 1.606, 19.458], [0.99, 3.845, 13.991], [9.267, 10.985, 18.68], [1.834, 3.517, 18.131], [5.726, 3.44, 14.514], [0.375, 9.26, 14.573], [6.459, 2.924, 12.799], [5.674, 4.564, 17.39], [6.021, 4.167, 19.348], [2.114, 8.9, 19.627], [6.272, 9.629, 13.129], [9.947, 10.549, 15.676], [6.21, 2.331, 18.983], [4.748, 10.413, 17.588], [3.888, 2.413, 16.701], [2.373, 1.681, 18.122], [10.212, 9.536, 17.254], [7.839, 2.703, 11.517], [5.642, 10.964, 19.154], [4.663, 3.846, 16.021], [7.37, 10.453, 18.667], [2.648, 3.743, 21.266], [4.918, 9.183, 19.888], [5.409, 0.789, 21.135]]}, "run_times": ["melt and quench of 2 cells with the learned potential PET-MAD, 64 runs (186 atoms): 3,165 to 6,610 s each on 4 vCPUs (AMD EPYC, Intel Xeon).", "r²SCAN relaxation, 128 runs (186 atoms): 113 to 1,153 s each on 16 vCPUs (AMD EPYC, Intel Xeon).", "HSE06 single point, 4 runs (186 atoms): 591 to 1,228 s each on 16 vCPUs (AMD EPYC, Intel Xeon)."]}